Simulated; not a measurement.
{"formula": "LaCo3Cr4O12", "space_group": "Im-3", "property": "electric field gradients and quadrupole couplings", "method": {"name": "r²SCAN+U (U = 2.3 eV on Co and 1 eV on Cr)", "program": "dft", "known_error": "In our tests on 74 crystals, none a known magnet or with a U, 83 quadrupole couplings lay typically 10% from the measured ones, but small ones can be far off, and in four salts with nearly degenerate d orbitals Fe's Mössbauer splittings were mostly 1.6 to 3 times too large."}, "notes": ["The gradients are for atoms at rest. Vzz is the tensor's principal value of largest size. A coupling is the size of eQVzz/h, for the isotope's tabulated quadrupole moment Q (Stone, IAEA, INDC(NDS)-0833, 2021).", "The gradients are those of the magnetic state, whose order, uneven filling of the orbitals or slight distortion can give a site a gradient or an asymmetry that the structure's symmetry forbids. Where it makes a site's atoms differ, the largest is given. An NQR line leaves out the hyperfine field of that order, which would split it.", "The remaining notes are on the crystal's structure and ground state.", "In our tests on oxides, the gap in r²SCAN with a U missed measured ones by 0.5 eV on average, and was about as often too wide as too narrow.", "r²SCAN+U can choose the wrong magnetic order, or give one to a crystal that really has none."], "caution": "The crystal's structure or ground state is in some doubt; see the notes after the results.", "structure": {"cell": {"a": 7.349}, "sites": [["La", "2a", 0, 0, 0], ["Co", "6b", 0, 0.5, 0.5], ["Cr", "8c", 0.25, 0.25, 0.25], ["O", "24g", 0, 0.1746, 0.312]], "relaxed_in": "r²SCAN+U (U = 2.3 eV on Co and 1 eV on Cr)", "starting_structure": "a calculated one from the Alexandria database"}, "values": {"sites": {"La": {"Vzz_1e21_V_per_m2": 0.0}, "Co": {"Vzz_1e21_V_per_m2": -11.8, "asymmetry": 0.19, "Vzz_axis": "along ⟨100⟩", "isotope": "59Co", "quadrupole_coupling_size_MHz": 120, "highest_NQR_line_MHz": 25.7}, "Cr": {"Vzz_1e21_V_per_m2": -0.28, "asymmetry": 0.0, "isotope": "53Cr", "quadrupole_coupling_size_MHz": 0.998, "highest_NQR_line_MHz": 0.499}, "O": {"Vzz_1e21_V_per_m2": -6.37, "asymmetry": 0.53, "isotope": "17O", "quadrupole_coupling_size_MHz": 3.94, "highest_NQR_line_MHz": 1.13}}}, "ground_state": {"method": "r²SCAN+U", "program": "dft", "energy_above_hull_meV_per_atom": 62, "magnetic_order": "antiferromagnetic"}, "notes_on_the_results": {"notes": ["By Löwdin's projections, Co's d orbitals hold 7.17 electrons, and dxy + dx²−y² − (dxz + dyz)/2 − dz² is −0.90, with z along the axis of Vzz. These counts move charge from anions to cations, so they compare only between sites with like neighbours, and to about 0.03 electron. A positive imbalance makes Vzz more positive, but uneven p orbitals, which aren't counted, often outweigh it.", "The remaining notes are on the crystal's structure and ground state.", "The electrons with a U may settle in several states, and this is the lowest that a search found in this cell."]}, "run_times": {"this_property": ["r²SCAN+U single point with electric field gradients (40 atoms, 108 k-points, spin-polarised): 32 s on 16 vCPUs (AMD EPYC).", "r²SCAN+U single point (40 atoms, 108 k-points, spin-polarised): 42 s on 16 vCPUs (AMD EPYC).", "Together these used 20 vCPU-minutes."]}}